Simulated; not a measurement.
{"series": "Ions by the loss of X from Ta(NtBu)X2, in the gas", "what_changes": "the ligand X", "about": "These values are gathered from the members' own records, and the series may have further members that aren't given here. A pair of members is compared in the methods that have both. The methods disagree on it if two put it in opposite orders, each by more than any stated margin, and it's otherwise too close to tell if one is within that margin. Signs are counted likewise. A percentage is null where the mean size is within the margin. Agreement between methods doesn't show that they're right.", "quantities": [{"quantity": "the threshold at 0 K of dissociative attachment, with the electron on what is lost, in eV", "methods_and_checks": ["A threshold is the least energy that an electron has to bring for the parts at rest, with no barrier or resonance calculated, and a negative one means that the step gives out energy. Single points in PySCF, in a triple-zeta basis with diffuse functions (quadruple zeta for CCSD(T)), on ωB97X-D3(BJ) structures, with a shared spin–orbit shift and, unless the value is vertical, zero-point energy. A member may never have been made. Each ion has the lowest form that any start reached. Other isomers weren't searched for, and may lie lower. Thresholds of attachment aren't checked against measurements."], "members": [{"member": "e⁻ + Ta(NtBu)H2 → Ta(NtBu)H + H⁻ (X = H)", "note": "The methods disagree on the spin of Ta(NtBu)H: the triplet is lower in PBE0-D3(BJ), by up to 0.04 eV. The relaxed Ta(NtBu)H is taken as the singlet in every method. In ωB97M-V, Ta(NtBu)H is a mixture of spins (⟨S²⟩ is 0.61, against 0.00 for a pure singlet), and no energy is corrected for that. Its own record has more doubts.", "ωB97M-V": 2.6, "PBE0-D3(BJ)": 2.69, "r²SCAN-D4": 2.63, "B2GP-PLYP-D3(BJ)": 2.79, "CCSD(T)": 2.59}, {"member": "e⁻ + Ta(NtBu)F2 → Ta(NtBu)F + F⁻ (X = F)", "note": "In ωB97M-V, Ta(NtBu)F is a mixture of spins (⟨S²⟩ is 0.31, against 0.00 for a pure singlet), and no energy is corrected for that.", "ωB97M-V": 3.23, "PBE0-D3(BJ)": 3.32, "r²SCAN-D4": 3.46, "B2GP-PLYP-D3(BJ)": 3.27}, {"member": "e⁻ + Ta(NtBu)Br2 → Ta(NtBu)Br + Br⁻ (X = Br)", "note": "The triplet of Ta(NtBu)Br lies too close to its singlet to be sure of its spin. In ωB97M-V, Ta(NtBu)Br is a mixture of spins (⟨S²⟩ is 0.59, against 0.00 for a pure singlet), and no energy is corrected for that.", "ωB97M-V": 1.31, "PBE0-D3(BJ)": 1.42, "r²SCAN-D4": 1.46, "B2GP-PLYP-D3(BJ)": 1.52}, {"member": "e⁻ + Ta(NtBu)(NH2)2 → Ta(NtBu)(NH2) + NH2⁻ (X = NH2, amido)", "note": "In the reference determinant of B2GP-PLYP-D3(BJ), Ta(NtBu)(NH2) is a mixture of spins (⟨S²⟩ is 0.65, against 0.00 for a pure singlet), which makes B2GP-PLYP-D3(BJ) less sure.", "ωB97M-V": 3.86, "PBE0-D3(BJ)": 3.97, "r²SCAN-D4": 4.01, "B2GP-PLYP-D3(BJ)": 3.92}, {"member": "e⁻ + Ta(NtBu)(NMe2)2 → Ta(NtBu)(NMe2) + NMe2⁻ (X = NMe2, dimethylamido)", "ωB97M-V": 3.46, "PBE0-D3(BJ)": 3.54, "r²SCAN-D4": 3.53, "B2GP-PLYP-D3(BJ)": 3.5}, {"member": "e⁻ + Ta(NtBu)(NEtMe)2 → Ta(NtBu)(NEtMe) + NEtMe⁻ (X = NEtMe, ethylmethylamido)", "ωB97M-V": 3.36, "PBE0-D3(BJ)": 3.42, "r²SCAN-D4": 3.41, "B2GP-PLYP-D3(BJ)": 3.38}, {"member": "e⁻ + Ta(NtBu)(NEt2)2 → Ta(NtBu)(NEt2) + NEt2⁻ (X = NEt2, diethylamido)", "ωB97M-V": 3.3, "PBE0-D3(BJ)": 3.35, "r²SCAN-D4": 3.32, "B2GP-PLYP-D3(BJ)": 3.32}, {"member": "e⁻ + Ta(NtBu)(OH)2 → Ta(NtBu)(OH) + OH⁻ (X = OH, hydroxo)", "note": "In ωB97M-V, Ta(NtBu)(OH) is a mixture of spins (⟨S²⟩ is 0.19, against 0.00 for a pure singlet), and no energy is corrected for that.", "ωB97M-V": 3.76, "PBE0-D3(BJ)": 3.86, "r²SCAN-D4": 3.95, "B2GP-PLYP-D3(BJ)": 3.81}], "agreement": {"margin": 0.05, "all methods": {"on_each_member's_sign": {"agree": 8, "disagree": 0}, "on_each_pair's_order": {"agree": 26, "disagree": 1, "too_close_to_tell": 1}}, "PBE0-D3(BJ) against ωB97M-V": {"on_each_member's_sign": {"agree": 8, "disagree": 0}, "on_each_pair's_order": {"agree": 27, "disagree": 0, "too_close_to_tell": 1}, "mean_difference": 0.0863, "mean_absolute_difference_as_percent_of_the_mean_size": 2.8, "mean_absolute_difference_in_changes_between_members_as_percent_of_their_mean_size": 3.0}, "r²SCAN-D4 against ωB97M-V": {"on_each_member's_sign": {"agree": 8, "disagree": 0}, "on_each_pair's_order": {"agree": 26, "disagree": 1, "too_close_to_tell": 1}, "mean_difference": 0.111, "mean_absolute_difference_as_percent_of_the_mean_size": 3.6, "mean_absolute_difference_in_changes_between_members_as_percent_of_their_mean_size": 10.9}, "B2GP-PLYP-D3(BJ) against ωB97M-V": {"on_each_member's_sign": {"agree": 8, "disagree": 0}, "on_each_pair's_order": {"agree": 27, "disagree": 0, "too_close_to_tell": 1}, "mean_difference": 0.0788, "mean_absolute_difference_as_percent_of_the_mean_size": 2.5, "mean_absolute_difference_in_changes_between_members_as_percent_of_their_mean_size": 9.2}}}, {"quantity": "the threshold at 0 K of dissociative ionisation, in eV", "methods_and_checks": ["A threshold is the least energy that an electron has to bring for the parts at rest, with no barrier or resonance calculated, and a negative one means that the step gives out energy. Single points in PySCF, in a triple-zeta basis with diffuse functions (quadruple zeta for CCSD(T)), on ωB97X-D3(BJ) structures, with a shared spin–orbit shift and, unless the value is vertical, zero-point energy. A member may never have been made. Each ion has the lowest form that any start reached. Other isomers weren't searched for, and may lie lower. The check that follows covers only the members that are marked as within it. On 16 measured thresholds of dissociative ionisation (of halomethanes, three hydrides and three carbonyls), ωB97M-V is off by a mean of 0.25 eV (2.1%), which passes the limit of 3% that was set beforehand, as do its trends."], "members": [{"member": "e⁻ + Ta(NtBu)H2 → Ta(NtBu)H⁺ + H + 2 e⁻ (X = H)", "ωB97M-V": 9.94, "PBE0-D3(BJ)": 9.75, "r²SCAN-D4": 9.84, "B2GP-PLYP-D3(BJ)": 9.68, "CCSD(T)": 9.85}, {"member": "e⁻ + Ta(NtBu)F2 → Ta(NtBu)F⁺ + F + 2 e⁻ (X = F)", "ωB97M-V": 13.76, "PBE0-D3(BJ)": 13.54, "r²SCAN-D4": 13.7, "B2GP-PLYP-D3(BJ)": 13.58}, {"member": "e⁻ + Ta(NtBu)Br2 → Ta(NtBu)Br⁺ + Br + 2 e⁻ (X = Br)", "ωB97M-V": 11.48, "PBE0-D3(BJ)": 11.43, "r²SCAN-D4": 11.53, "B2GP-PLYP-D3(BJ)": 11.44}, {"member": "e⁻ + Ta(NtBu)(NH2)2 → Ta(NtBu)(NH2)⁺ + NH2 + 2 e⁻ (X = NH2, amido)", "ωB97M-V": 10.92, "PBE0-D3(BJ)": 10.67, "r²SCAN-D4": 10.65, "B2GP-PLYP-D3(BJ)": 10.68}, {"member": "e⁻ + Ta(NtBu)(NMe2)2 → Ta(NtBu)(NMe2)⁺ + NMe2 + 2 e⁻ (X = NMe2, dimethylamido)", "ωB97M-V": 10.05, "PBE0-D3(BJ)": 9.8, "r²SCAN-D4": 9.73, "B2GP-PLYP-D3(BJ)": 9.89}, {"member": "e⁻ + Ta(NtBu)(NEtMe)2 → Ta(NtBu)(NEtMe)⁺ (rearranged) + NEtMe + 2 e⁻ (X = NEtMe, ethylmethylamido)", "note": "Ta(NtBu)(NEtMe)⁺ has 1 new Ta–C contact at a bonding distance (2.64 Å). So this value isn't comparable with an intact ion's.", "ωB97M-V": 9.79, "PBE0-D3(BJ)": 9.54, "r²SCAN-D4": 9.46, "B2GP-PLYP-D3(BJ)": 9.65}, {"member": "e⁻ + Ta(NtBu)(NEt2)2 → Ta(NtBu)(NEt2)⁺ (rearranged) + NEt2 + 2 e⁻ (X = NEt2, diethylamido)", "note": "Ta(NtBu)(NEt2)⁺ has 1 new Ta–C contact at a bonding distance (2.64 Å). So this value isn't comparable with an intact ion's.", "ωB97M-V": 9.79, "PBE0-D3(BJ)": 9.52, "r²SCAN-D4": 9.44, "B2GP-PLYP-D3(BJ)": 9.65}, {"member": "e⁻ + Ta(NtBu)(OH)2 → Ta(NtBu)(OH)⁺ + OH + 2 e⁻ (X = OH, hydroxo)", "ωB97M-V": 12.17, "PBE0-D3(BJ)": 11.93, "r²SCAN-D4": 12.0, "B2GP-PLYP-D3(BJ)": 11.99}], "agreement": {"margin": 0.05, "all methods": {"on_each_member's_sign": {"agree": 8, "disagree": 0}, "on_each_pair's_order": {"agree": 24, "disagree": 1, "too_close_to_tell": 3}}, "PBE0-D3(BJ) against ωB97M-V": {"on_each_member's_sign": {"agree": 8, "disagree": 0}, "on_each_pair's_order": {"agree": 26, "disagree": 0, "too_close_to_tell": 2}, "mean_difference": -0.215, "mean_absolute_difference_as_percent_of_the_mean_size": 2.0, "mean_absolute_difference_in_changes_between_members_as_percent_of_their_mean_size": 4.3}, "r²SCAN-D4 against ωB97M-V": {"on_each_member's_sign": {"agree": 8, "disagree": 0}, "on_each_pair's_order": {"agree": 26, "disagree": 1, "too_close_to_tell": 1}, "mean_difference": -0.194, "mean_absolute_difference_as_percent_of_the_mean_size": 1.9, "mean_absolute_difference_in_changes_between_members_as_percent_of_their_mean_size": 10.9}, "B2GP-PLYP-D3(BJ) against ωB97M-V": {"on_each_member's_sign": {"agree": 8, "disagree": 0}, "on_each_pair's_order": {"agree": 25, "disagree": 0, "too_close_to_tell": 3}, "mean_difference": -0.167, "mean_absolute_difference_as_percent_of_the_mean_size": 1.5, "mean_absolute_difference_in_changes_between_members_as_percent_of_their_mean_size": 4.8}}}, {"quantity": "the threshold at 0 K of dissociative attachment, with the electron on what remains, in eV", "methods_and_checks": ["A threshold is the least energy that an electron has to bring for the parts at rest, with no barrier or resonance calculated, and a negative one means that the step gives out energy. Single points in PySCF, in a triple-zeta basis with diffuse functions (quadruple zeta for CCSD(T)), on ωB97X-D3(BJ) structures, with a shared spin–orbit shift and, unless the value is vertical, zero-point energy. A member may never have been made. Each ion has the lowest form that any start reached. Other isomers weren't searched for, and may lie lower. Thresholds of attachment aren't checked against measurements."], "members": [{"member": "e⁻ + Ta(NtBu)H2 → Ta(NtBu)H⁻ + H (X = H)", "note": "In the reference determinant of CCSD(T), Ta(NtBu)H⁻ is a mixture of spins (⟨S²⟩ is 0.96, against 0.75 for a pure doublet), which makes CCSD(T) and B2GP-PLYP-D3(BJ) less sure.", "ωB97M-V": 2.24, "PBE0-D3(BJ)": 2.26, "r²SCAN-D4": 2.33, "B2GP-PLYP-D3(BJ)": 2.37, "CCSD(T)": 2.13}, {"member": "e⁻ + Ta(NtBu)F2 → Ta(NtBu)F⁻ + F (X = F)", "ωB97M-V": 5.22, "PBE0-D3(BJ)": 5.34, "r²SCAN-D4": 5.56, "B2GP-PLYP-D3(BJ)": 5.33}, {"member": "e⁻ + Ta(NtBu)Br2 → Ta(NtBu)Br⁻ + Br (X = Br)", "note": "The spin–orbit shift, which is only rough for a transition metal's ions, is 0.33 eV for this value.", "ωB97M-V": 2.72, "PBE0-D3(BJ)": 3.06, "r²SCAN-D4": 3.17, "B2GP-PLYP-D3(BJ)": 3.01}, {"member": "e⁻ + Ta(NtBu)(NH2)2 → Ta(NtBu)(NH2)⁻ + NH2 (X = NH2, amido)", "ωB97M-V": 3.71, "PBE0-D3(BJ)": 3.81, "r²SCAN-D4": 3.83, "B2GP-PLYP-D3(BJ)": 3.79}, {"member": "e⁻ + Ta(NtBu)(NMe2)2 → Ta(NtBu)(NMe2)⁻ + NMe2 (X = NMe2, dimethylamido)", "ωB97M-V": 3.26, "PBE0-D3(BJ)": 3.36, "r²SCAN-D4": 3.37, "B2GP-PLYP-D3(BJ)": 3.48}, {"member": "e⁻ + Ta(NtBu)(NEtMe)2 → Ta(NtBu)(NEtMe)⁻ + NEtMe (X = NEtMe, ethylmethylamido)", "ωB97M-V": 3.23, "PBE0-D3(BJ)": 3.32, "r²SCAN-D4": 3.27, "B2GP-PLYP-D3(BJ)": 3.45}, {"member": "e⁻ + Ta(NtBu)(NEt2)2 → Ta(NtBu)(NEt2)⁻ + NEt2 (X = NEt2, diethylamido)", "ωB97M-V": 3.27, "PBE0-D3(BJ)": 3.34, "r²SCAN-D4": 3.28, "B2GP-PLYP-D3(BJ)": 3.5}, {"member": "e⁻ + Ta(NtBu)(OH)2 → Ta(NtBu)(OH)⁻ + OH (X = OH, hydroxo)", "ωB97M-V": 4.51, "PBE0-D3(BJ)": 4.62, "r²SCAN-D4": 4.73, "B2GP-PLYP-D3(BJ)": 4.63}], "agreement": {"margin": 0.05, "all methods": {"on_each_member's_sign": {"agree": 8, "disagree": 0}, "on_each_pair's_order": {"agree": 25, "disagree": 0, "too_close_to_tell": 3}}, "PBE0-D3(BJ) against ωB97M-V": {"on_each_member's_sign": {"agree": 8, "disagree": 0}, "on_each_pair's_order": {"agree": 25, "disagree": 0, "too_close_to_tell": 3}, "mean_difference": 0.119, "mean_absolute_difference_as_percent_of_the_mean_size": 3.4, "mean_absolute_difference_in_changes_between_members_as_percent_of_their_mean_size": 8.2}, "r²SCAN-D4 against ωB97M-V": {"on_each_member's_sign": {"agree": 8, "disagree": 0}, "on_each_pair's_order": {"agree": 25, "disagree": 0, "too_close_to_tell": 3}, "mean_difference": 0.173, "mean_absolute_difference_as_percent_of_the_mean_size": 4.9, "mean_absolute_difference_in_changes_between_members_as_percent_of_their_mean_size": 15.9}, "B2GP-PLYP-D3(BJ) against ωB97M-V": {"on_each_member's_sign": {"agree": 8, "disagree": 0}, "on_each_pair's_order": {"agree": 25, "disagree": 0, "too_close_to_tell": 3}, "mean_difference": 0.175, "mean_absolute_difference_as_percent_of_the_mean_size": 5.0, "mean_absolute_difference_in_changes_between_members_as_percent_of_their_mean_size": 7.9}}}]}